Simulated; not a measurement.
{"material": "amorphous La₂O₃", "defect": "Gd in place of La", "method": "These results are calculated by density functional theory, in the hybrid HSE06 unless a key names another functional. The film is modelled by 6 periodic cells, with no surface, which were chosen from 9 for a low energy and a wide gap. First the learned potential PET-MAD-S 1.6 quenched them from the melt at about 400 K/ps, with springs to keep hot anions from pairing. r²SCAN then aged each by keeping whichever of over 100 local disturbances lowered it, and r²SCAN+rVV10 relaxed it to zero stress. Plain r²SCAN then relaxed its atoms once more. Each site is a random La atom of a cell. The film only relaxes about the defect, and isn't melted or annealed with it, so an impurity that was there during growth may be bonded otherwise. Our plane-wave PAW DFT code relaxed each charge at fixed volume and spin, first in r²SCAN (500 eV) from distorted starts and from the neighbouring charges' structures, and then in HSE06 (450 eV) from the best of those, at Γ. Spin–orbit coupling and zero-point motion are left out. Charged cells have Kumagai and Oba's correction, and vertical levels that of Gake et al., both in our own code, with the film's dielectric constants from perturbation theory in r²SCAN, at Γ in one to three of its cells.", "known_error": "In our tests, mostly on vacancies, H and main-group guests in oxides and nitrides, a site's thermodynamic level in HSE06 moved by 0.05 eV in VASP at the same structures (root mean square), by 0.2 in a cell four times as large, and by 0.2 with 60% more starts, which moved a mean of six sites by 0.1. Most hardly moved, and a few by 1 eV or more. Those starts moved HSE06's vertical levels by 0.4 eV, and formation energies in both HSE06 and r²SCAN by 0.2, apart from two sites in Si₃N₄. Where we compared them, HSE06's gaps of such cells lay from about 1.5 eV under measured ones (SiO₂ and AlN) to about 1 over (Nb₂O₅), so whether a level near an edge is in a real film's gap isn't settled.", "check_against_measurements": "In HSE06, eleven vertical levels in amorphous oxides were 0.9 eV from measured absorption, photoemission and detrapping energies (root mean square), which misses our bar of 0.6, though an absorption also has the attraction that these leave out. The error in a change was 1.2 eV, against 2.1 for predicting none. HSE06's thermodynamic levels in two silicate glasses failed against redox potentials in melts: under 80% of pairs were in order, and changes were worse than predicting none. A melt compensates each charge and these cells don't, and the errors follow the defect's charge, by about 1 eV for each unit.", "warnings": ["Where a relaxed state has an unpaired hole on the film's anions, its spin was only tried parallel to the 4f shell's."], "definitions": "A level is the Fermi level at which two relaxed charges are equal in energy, whatever barrier lies between them. A vertical level keeps the atoms of its first charge, and has no attraction between electron and hole. Each method's edges are its own highest filled and lowest empty levels of the same cell with nothing added. They can be tail states, and they and the film's own traps can lie on the miscoordinated atoms that a fast quench leaves. U is the level at which a charge gains an electron less that at which it loses one. It is given only at sites where every carrier is on or beside the defect, and the spin on the Gd changes in both steps with no bond between anions made or broken, so its mean needn't be the difference of the mean levels. A carrier counts as spread if under about half of it lies in a sphere of 15 atoms' volume. So small a cell can't hold a shallow, hydrogen-like state. A state with no unpaired electron is spin-restricted. Each method has its own state of each charge, which is the lowest that it found, except that one with a spread carrier has to be 0.7 eV lower to count, and one with a carrier trapped elsewhere 0.5 eV. Charges that weren't tried can be lower, as the film itself can trap further carriers. A bond is any contact within 0.45 Å of the covalent radii's sum that no third atom bridges at over 80°. Formation energies have the Fermi level at the method's own valence edge, and exchange atoms with hcp Gd and double hcp La. They leave out what the glass itself gained, where undoing the defect shows a gain. If the Gd held all the change, its formal valence would be the charge plus 3. An atom's spin or share is that in its Voronoi cell.", "charges_tried": ["+1", "0", "−1"], "site": "3 of 6", "place_angstrom": [3.98, 11.62, 10.92], "bonds_of_the_La_that_was_there_in_r2scan": "O at 2.33, O at 2.39, O at 2.47, O at 2.48, O at 2.63, O at 2.71 Å", "the_host_cells_atoms_by_number_of_bonds_in_r2scan": {"La": {"5": 4, "6": 26, "7": 11, "8": 1}, "O": {"3": 3, "4": 49, "5": 10, "6": 1}}, "structure_before_relaxing_made_from_the_r2scan_host": {"lattice_angstrom": [[12.016, 0.162, -0.108], [0.164, 12.496, -0.089], [-0.107, -0.09, 12.37]], "positions_angstrom": {"La1": [8.09, 1.04, 2.44], "La2": [10.42, 8.41, 5.29], "La3": [-0.1, 2.39, 2.33], "La4": [6.99, 3.82, 8.95], "La5": [6.84, 1.63, 11.67], "La6": [10.46, 0.33, 5.22], "La7": [6.87, 6.96, 11.58], "La8": [8.24, 8.17, 2.29], "La9": [6.95, 2.65, 5.37], "La10": [9.88, 7.03, 9.17], "La11": [1.73, 8.96, 7.64], "La12": [0.61, 5.46, 6.5], "La13": [4.09, 5.59, 7.23], "La14": [5.44, 10.59, 2.0], "La15": [4.31, 4.54, 11.42], "La16": [10.5, 10.83, 1.85], "La17": [5.06, 8.24, 4.88], "La18": [2.74, 5.06, 3.24], "La19": [1.53, 2.1, 5.25], "La20": [10.28, 0.56, 11.14], "La21": [1.36, 2.12, 11.33], "La22": [0.82, 9.83, 11.17], "La23": [10.09, 4.97, 3.71], "La24": [1.81, 8.53, 3.94], "La25": [10.39, 3.1, 8.25], "La26": [7.29, 0.26, 8.06], "La27": [10.23, 10.38, 8.37], "La28": [7.69, 10.49, 11.68], "La29": [0.91, -0.04, 8.38], "La30": [6.61, 9.13, 8.41], "La31": [4.17, 1.62, 1.96], "La32": [3.94, 2.12, 8.11], "La33": [3.46, 7.8, 0.71], "La34": [1.84, 11.6, 1.88], "La35": [6.62, 4.45, 1.97], "La36": [7.77, 6.21, 6.21], "La37": [7.89, 10.69, 4.97], "La38": [4.38, 11.75, 5.57], "La39": [9.56, 4.2, 12.11], "La40": [11.58, 7.22, 1.03], "La41": [1.01, 6.06, 10.17], "O42": [9.82, 9.05, 0.65], "O43": [1.26, 7.61, 11.94], "O44": [11.86, 8.51, 9.18], "O45": [8.92, 2.59, 10.29], "O46": [5.72, 7.41, 7.06], "O47": [6.34, 10.86, 6.94], "O48": [0.58, 9.56, 2.28], "O49": [10.22, 6.06, 5.81], "O50": [6.15, 2.35, 3.12], "O51": [3.91, 8.79, 2.81], "O52": [0.32, 0.38, 3.64], "O53": [2.62, 3.73, 6.58], "O54": [11.26, 2.4, 12.38], "O55": [11.62, 11.53, 9.78], "O56": [3.37, 6.47, 4.98], "O57": [8.02, 0.51, 4.67], "O58": [4.53, 4.22, 9.1], "O59": [2.13, 6.62, 8.14], "O60": [2.72, 0.95, 9.76], "O61": [5.93, 1.59, 9.54], "O62": [8.09, 8.43, 10.17], "O63": [5.25, 2.86, 0.33], "O64": [6.81, 4.64, 11.18], "O65": [5.87, 10.48, 10.16], "O66": [5.72, 10.38, 4.26], "O67": [11.59, 5.16, 8.44], "O68": [8.32, 2.35, 7.31], "O69": [7.88, 10.73, 2.4], "O70": [11.08, 4.86, 1.6], "O71": [0.34, 4.13, 4.52], "O72": [11.8, 1.82, 9.55], "O73": [8.12, 6.11, 1.14], "O74": [1.67, 6.81, 2.33], "O75": [3.26, 9.58, 5.79], "O76": [7.74, 4.77, 4.2], "O77": [6.17, 4.46, 6.73], "O78": [0.59, 7.74, 5.82], "O79": [8.89, 12.37, 12.69], "O80": [10.71, 6.13, 11.22], "O81": [5.46, 1.21, 6.56], "O82": [3.86, 12.18, 3.16], "O83": [8.54, 5.4, 8.36], "O84": [1.99, 4.29, 11.29], "O85": [2.57, 0.61, 6.73], "O86": [9.27, 11.73, 6.82], "O87": [14.35, 10.63, 9.37], "O88": [2.57, 0.74, 0.43], "O89": [5.75, -0.14, 0.42], "O90": [3.02, 10.16, 12.54], "O91": [4.43, 5.47, 1.65], "O92": [7.6, 8.12, 4.58], "O93": [12.02, 11.83, 0.25], "O94": [8.65, 11.66, 9.81], "O95": [4.6, 6.82, 11.29], "O96": [10.21, 10.54, 4.2], "O97": [9.96, 2.22, 3.42], "O98": [6.44, 8.77, 0.72], "O99": [10.35, 7.37, 3.17], "O100": [0.09, 10.6, 7.09], "O101": [2.34, 2.74, 2.95], "O102": [8.15, 2.97, 0.99], "O103": [11.69, 1.76, 6.62], "O104": [8.92, 8.48, 7.31], "Gd105": [3.98, 11.62, 10.92]}}, "gap_in_hse06_ev": 4.67, "gap_in_r2scan_ev": 3.67, "levels": [{"charges": "+1/0", "above_valence_edge_in_hse06_ev": 0.26, "below_conduction_edge_in_hse06_ev": 4.41, "above_valence_edge_in_r2scan_ev": 0.11, "notes_on_hse06": ["Here the spin changes on the atoms beside the Gd, and hardly on the Gd itself."]}, {"charges": "0/−1", "above_valence_edge_in_hse06_ev": 4.12, "below_conduction_edge_in_hse06_ev": 0.55, "above_valence_edge_in_r2scan_ev": 3.32, "notes_on_hse06": ["Here a carrier lies mainly on the film's atoms beyond the defect's first neighbours at charge −1, in a trap that the film has anyway or that the defect made."]}], "vertical_levels": [{"from_charge": "+1", "to_charge": "0", "above_valence_edge_in_hse06_ev": 2.02, "below_conduction_edge_in_hse06_ev": 2.65}], "states_in_hse06": [{"charge": "+1", "unpaired_electrons": 8, "carriers": "on or beside the defect", "lowest_of_the_charges_tried_at_fermi_levels": "below 0.26 eV", "formation_energy_in_r2scan_ev": 0.06, "correction_included_in_hse06_ev": 0.05, "bonds_of_the_added_Gd": "O at 2.24, O at 2.29, O at 2.30, O at 2.35, O at 2.40 Å", "atoms_with_most_spin": [{"atom": "Gd105", "spin": 7.0}, {"atom": "O65", "spin": 0.5, "from_the_added_atom_angstrom": 2.3, "bonds": "Gd at 2.29, La at 2.42, La at 2.47 Å"}, {"atom": "O94", "spin": 0.5, "from_the_added_atom_angstrom": 4.4, "bonds": "La at 2.44, La at 2.47, La at 2.63, La at 2.69 Å"}], "other_minima": [{"uncorrected_energy_over_this_in_hse06_ev": -0.48, "unpaired_electrons": 8, "carriers": "some trapped elsewhere in the film"}, {"uncorrected_energy_over_this_in_hse06_ev": 0.23, "unpaired_electrons": 8}], "unpaired_electrons_tried_in_either_method": [8], "starts": {"HSE06": 4, "r²SCAN": 12}, "largest_force_ev_per_angstrom": 0.016, "relaxed_positions_of_atoms_that_moved_over_0.15_angstrom": {"La3": [0.11, 2.41, 2.33], "La5": [6.67, 1.54, 11.67], "La26": [7.26, 0.27, 7.88], "La27": [10.3, 10.34, 8.24], "La28": [7.74, 10.32, 11.77], "La30": [6.8, 9.14, 8.32], "O55": [11.45, 11.53, 9.81], "O60": [2.83, 0.83, 10.0], "O62": [8.01, 8.24, 10.19], "O79": [8.64, 12.43, 12.43], "O88": [1.98, 1.25, 1.0], "O89": [5.41, -0.16, 0.28], "O90": [2.95, 10.33, 12.48], "O94": [8.14, 11.14, 9.51], "O97": [10.05, 2.16, 3.3], "O101": [2.58, 2.86, 3.31], "Gd105": [3.98, 11.47, 10.84]}}, {"charge": "0", "unpaired_electrons": 7, "carriers": "on or beside the defect", "lowest_of_the_charges_tried_at_fermi_levels": "above 0.26 eV and below 4.12 eV", "formation_energy_in_r2scan_ev": 0.18, "bonds_of_the_added_Gd": "O at 2.17, O at 2.26, O at 2.33, O at 2.37, O at 2.43 Å", "atoms_with_most_spin": [{"atom": "Gd105", "spin": 7.0}], "unpaired_electrons_tried_in_either_method": [7], "starts": {"HSE06": 3, "r²SCAN": 17}, "largest_force_ev_per_angstrom": 0.019, "relaxed_positions_of_atoms_that_moved_over_0.15_angstrom": {"La1": [8.23, 1.16, 2.42], "La3": [0.11, 2.41, 2.3], "La31": [4.1, 1.7, 2.09], "O48": [0.56, 9.65, 2.42], "O53": [2.6, 3.76, 6.74], "O60": [2.83, 0.81, 9.95], "O65": [5.78, 10.34, 10.04], "O79": [8.75, 12.42, 12.6], "O88": [2.0, 1.27, 1.01], "O89": [5.62, -0.31, 0.12], "O90": [2.98, 10.3, 12.47], "O97": [10.08, 2.23, 3.31], "O101": [2.58, 2.86, 3.33], "Gd105": [4.02, 11.38, 10.78]}}, {"charge": "−1", "unpaired_electrons": 8, "carriers": "some trapped elsewhere in the film", "lowest_of_the_charges_tried_at_fermi_levels": "above 4.12 eV", "formation_energy_in_r2scan_ev": 3.5, "correction_included_in_hse06_ev": 0.05, "bonds_of_the_added_Gd": "O at 2.18, O at 2.26, O at 2.32, O at 2.36, O at 2.42 Å", "atoms_with_most_spin": [{"atom": "Gd105", "spin": 7.0}, {"atom": "La18", "spin": 0.17, "from_the_added_atom_angstrom": 7.9, "bonds": "O at 2.27, O at 2.29, O at 2.31, O at 2.34 Å"}, {"atom": "La17", "spin": 0.15, "from_the_added_atom_angstrom": 6.8, "bonds": "O at 2.32, O at 2.40, O at 2.45, O at 2.45, O at 2.53, O at 2.64 Å"}, {"atom": "La35", "spin": 0.13, "from_the_added_atom_angstrom": 7.0, "bonds": "O at 2.35, O at 2.35, O at 2.45, O at 2.47, O at 2.55, O at 2.84 Å"}], "unpaired_electrons_tried_in_either_method": [8], "starts": {"HSE06": 3, "r²SCAN": 18}, "largest_force_ev_per_angstrom": 0.028, "relaxed_positions_of_atoms_that_moved_over_0.15_angstrom": {"La1": [8.24, 1.17, 2.42], "La3": [0.14, 2.41, 2.3], "La18": [2.98, 5.2, 3.32], "La19": [1.56, 2.17, 5.39], "La30": [6.71, 9.1, 8.29], "La31": [4.09, 1.72, 2.11], "O52": [0.49, 0.45, 3.73], "O53": [2.63, 3.75, 6.74], "O56": [3.16, 6.62, 5.11], "O60": [2.85, 0.81, 9.95], "O63": [5.1, 2.78, 0.32], "O65": [5.8, 10.36, 10.01], "O71": [0.3, 4.1, 4.67], "O76": [7.89, 4.61, 4.23], "O79": [8.75, 12.42, 12.59], "O88": [2.0, 1.25, 1.02], "O89": [5.64, -0.33, 0.11], "O90": [2.99, 10.32, 12.47], "O91": [4.41, 5.5, 1.49], "O97": [10.13, 2.14, 3.29], "O101": [2.55, 2.93, 3.3], "Gd105": [4.04, 11.38, 10.77]}}]}